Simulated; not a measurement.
{"property": "XPS core-level shifts at a defect", "host": "wurtzite ZnO", "formula": "ZnO", "space_group": "P6_3mc", "defect": "As on a site of O", "symbol": "As_O(-1)", "charge": -1, "series": ["Core-level shifts of As in wurtzite ZnO", "Core-level shifts of the host's atoms around a guest on a site of O in wurtzite ZnO"], "method": "Every value is calculated by DFT, and not measured, in the plane-wave PAW program VASP 6.6.1. The cell has 140 sites, on a lattice from r²SCAN in our DFT code, with one mean-value k-point, a cutoff of 410 eV, a finer grid for the density than usual and the PAW files As_GW, O and Zn. The start is the lowest state of this charge in an earlier search of many sites, shapes and spins, in r²SCAN and HSE06. Its relaxation is in the meta-GGA r²SCAN, as a closed shell. That state's bonds, charges and core levels are used to choose at most three atoms, within 5.5 Å of the defect. On that structure, r²SCAN, the screened hybrid HSE06 and the GGA PBEsol give each one's binding energy as the difference of two total energies (ΔSCF), without and with a whole core hole. Its electron leaves the cell, the valence electrons relax, and the atoms and the other core electrons are held. The hole has no spin, and there is no spin–orbit coupling. Such an energy holds a constant of the PAW file, so only its shift is given, from a reference in the same supercell. Our own code aligns each cell with the perfect one by its far atoms' core levels, and takes out the potential of a charged defect's images, as Kumagai and Oba's point charges (Phys. Rev. B 89, 195205) in the crystal's calculated static permittivity. Bader charges are from critic2, with the smooth valence density summed in the whole density's basins, so they can differ from all-electron ones. The warm-ups start from neutral atoms' density, which in a charged cell draws a harmless warning from VASP's mixer (BRMIX).", "definitions": "A positive shift is to a higher binding energy. It's that between two peaks of one sample, with one Fermi level, in the limit of few defects. A defect that moves the Fermi level also moves all the peaks together, which isn't counted. A charged defect's own potential is counted, with no screening by free carriers or by a nearby defect of the other sign. The initial-state part is from the Kohn–Sham core level in the ground state, and the screening part is the rest, which is negative where the electrons screen the hole better than at the reference. The final state is the one that an SCF with a closed shell reached, and there are no satellites, widths or intensities. Few atoms lie beside a dilute defect, so a shift doesn't show that its peak could be seen. A small v is a vacancy.", "lab_check": "This method missed its lab check, whose mark was a mean miss of 25%. On 36 shifts of a host's atom with one or two known bonds changed, r²SCAN's mean miss was 0.63 eV, or 56% of the measured shifts' mean size (59% in HSE06 and 52% in PBEsol). Of the 34 that were measured at 0.3 eV or more, it gave 33 the right sign and 1 almost no shift, but it gave the smaller shift of Si–H in silicon the wrong sign. All are lines of O, C, Si, Ge or As, so no metal's line was checked, and none was measured at a lone defect in a bulk crystal. They are of the same bond at a surface, at an interface or in a film, where its strain, screening and charge differ. Our shift was too large in 13 of the 14 where our defect was charged (mostly O–H), and too small in 15 of the 22 where it was neutral. On 6 shifts between two forms of a guest, mostly in heavily doped or implanted samples, r²SCAN's mean miss was 2.55 eV (89%), with every sign right. Most of that miss is from two shifts in SiO₂ between forms of opposite charge, which it made about 2.5 times too large.", "known_error": "In our tests in r²SCAN, a cell about twice as large moved 35 shifts at 16 charged defects by a mean 0.02 eV (1.5% of their mean size) and at most 0.08, and 12 shifts at 6 neutral ones by a mean 0.04 eV (6%) and at most 0.15, at a deep defect in silicon. A cutoff of 600 eV with harder PAW files for the light elements moved 20 shifts by a mean 0.01 eV (0.7%). Like atoms' core levels in the perfect cells differ by up to 0.04 eV, and mostly by under 0.01, so a shift of under 0.1 eV means little. Searching 47 defects again, with three times the random moves, found a state that was over 0.1 eV lower at 5 of their 154 stable charges (3%), all in oxides.", "notes": ["This PAW file for As freezes the shallow 3d shell that holds the hole, which can put its shifts off, above all beside O or F. "], "lines": [{"line": "As 3d", "atom": "As1", "which": "the defect's own As", "neighbours_in_r²SCAN": "4 Zn at 2.28 to 2.29 Å", "Bader_charge_in_r²SCAN_e": -0.87, "against": "the line of As_Zn(+3) in the same crystal", "shift_eV": {"r²SCAN": -7.7, "HSE06": -8.03, "PBEsol": -6.91}, "agreement_between_methods": "The three methods agree on the sign. They span 1.12 eV, or 15% of their mean size.", "parts_in_r²SCAN_eV": {"initial_state": -7.29, "screening": -0.41}, "alignment_and_images_included_in_r²SCAN_eV": -1.42, "reference_sites_in_r²SCAN": [{"neighbours": "4 O at 1.72 to 1.73 Å", "Bader_charge_e": 2.61}]}, {"line": "Zn 2p", "atom": "Zn2", "which": "the Zn whose bonds the defect changes most, or one of several such, which is on or near a site of its own, 2.3 Å from the nearest part of the defect", "neighbours_in_r²SCAN": "3 O at 1.99 Å and 1 As at 2.28 Å", "Bader_charge_in_r²SCAN_e": 1.03, "against": "the line of Zn in the perfect crystal", "shift_eV": {"r²SCAN": -0.61, "HSE06": -0.7, "PBEsol": -0.53}, "agreement_between_methods": "The three methods agree on the sign. They span 0.17 eV, or 28% of their mean size.", "parts_in_r²SCAN_eV": {"initial_state": -0.03, "screening": -0.58}, "alignment_and_images_included_in_r²SCAN_eV": -0.26, "reference_sites_in_r²SCAN": [{"neighbours": "4 O at 1.97 to 1.98 Å", "Bader_charge_e": 1.27}]}, {"line": "O 1s", "atom": "O12", "which": "of the O at and around the defect, the one with the largest initial-state shift, which is on or near a site of its own, 3.4 Å from the nearest part of the defect", "neighbours_in_r²SCAN": "4 Zn at 1.95 to 2.00 Å", "Bader_charge_in_r²SCAN_e": -1.28, "against": "the line of O in the perfect crystal", "shift_eV": {"r²SCAN": -0.6, "HSE06": -0.64, "PBEsol": -0.56}, "agreement_between_methods": "The three methods agree on the sign. They span 0.08 eV, or 13% of their mean size.", "parts_in_r²SCAN_eV": {"initial_state": -0.52, "screening": -0.08}, "alignment_and_images_included_in_r²SCAN_eV": -0.25, "reference_sites_in_r²SCAN": [{"neighbours": "4 Zn at 1.97 to 1.98 Å", "Bader_charge_e": -1.27}]}], "structure_in_r²SCAN": {"shape": "One As lies on a 4-fold site of O, with 4 Zn at 2.28 to 2.29 Å.", "largest_force_eV_per_Å": 0.02, "triplet_above_the_closed_shell_at_this_structure_and_k_point_eV": 1.41, "nearest_and_most_shifted_atoms": {"columns": "atom, x, y and z (Å from the defect's middle), Bader charge (e), and initial-state shift (eV; As 3d, O 1s and Zn 2p) from its own site in the perfect crystal, or for one of the defect's own atoms from its reference", "rows": ["As1 0.000 0.000 0.000 -0.87 -7.29", "Zn2 -1.853 1.085 0.771 +1.03 -0.03", "Zn3 0.000 -2.150 0.765 +1.03 -0.02", "Zn4 1.857 1.086 0.763 +1.03 -0.03", "Zn5 0.008 0.009 -2.291 +1.06 -0.04", "Zn6 0.001 0.008 3.097 +1.28 -0.33", "O7 -1.673 0.986 -2.740 -1.27 -0.48", "O8 0.003 -1.932 -2.756 -1.27 -0.50", "O9 -3.366 0.027 0.025 -1.27 -0.46", "O10 1.683 0.989 -2.745 -1.28 -0.51", "O11 3.371 0.028 0.023 -1.27 -0.45", "O12 0.002 -1.958 2.748 -1.28 -0.52", "O13 1.700 0.996 2.747 -1.28 -0.50", "O14 1.675 -2.937 0.023 -1.27 -0.44", "O15 -1.671 -2.939 0.023 -1.27 -0.44", "O16 -1.698 0.997 2.752 -1.28 -0.51"]}, "references": {"As_Zn(+3)": "One As lies on a 4-fold site of Zn, with 4 O at 1.72 to 1.73 Å."}, "primitive_cell_Å": ["3.2354 0.0000 0.0000", "-1.6177 2.8020 0.0000", "0.0000 0.0000 5.2115"], "supercell_matrix": [[2, 4, -1], [1, -3, -1], [-4, -3, -1]], "nearest_image_Å": 12.4}, "run_times": ["r²SCAN relaxation in VASP, with core levels and a triplet's single point, 2 runs (140 atoms): 785 to 890 s each on 16 vCPUs (AMD EPYC).", "r²SCAN relaxation of the perfect cell in VASP, with core levels (140 atoms): 606 s on 16 vCPUs (AMD EPYC).", "r²SCAN single point in VASP, and its Bader charges in critic2, 3 runs (140 atoms): 343 to 525 s each on 16 vCPUs (AMD EPYC, Intel Xeon).", "r²SCAN single points without a core hole and with each, in VASP, from a semilocal warm-up, 4 runs (140 atoms): 468 to 909 s each on 16 vCPUs (AMD EPYC, Intel Xeon).", "HSE06 single point without a core hole, in VASP, from a semilocal warm-up, 3 runs (140 atoms): 999 to 1,878 s each on 16 vCPUs (AMD EPYC, Intel Xeon).", "HSE06 single point with a core hole, in VASP, from a semilocal warm-up, 6 runs (140 atoms): 1,057 to 1,996 s each on 16 vCPUs (AMD EPYC, Intel Xeon).", "PBEsol single points without a core hole and with each, in VASP, from a semilocal warm-up, 4 runs (140 atoms): 286 to 886 s each on 16 vCPUs (AMD EPYC).", "PBEsol single point without a core hole, in VASP, from a semilocal warm-up (140 atoms): 241 s on 16 vCPUs (AMD EPYC)."]}